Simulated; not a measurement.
{"property": "how strain changes a point defect's energies", "host": "θ-phase CuAl2", "formula": "CuAl2", "defect": "Sb on a site of Cu", "symbol": "Sb_Cu", "method": "Plane-wave PAW DFT, in a supercell of 96 sites with 6×6×6 k-points, Methfessel–Paxton smearing of 0.2 eV and the defect's own symmetry, at 0 K and without vibrations, dispersion or spin–orbit coupling. It started on that site and was rattled and relaxed, and no other site was searched. PBEsol relaxed the atoms to 0.005 eV/Å without strain, and to 0.01 at each strain of the series. r²SCAN and RPBE each moved the atoms again, without strain. Each method has its own lattice and elastic constants, and its cutoff's middle is 390 eV in PBEsol, 450 eV in r²SCAN and 390 eV in RPBE. Each relaxed cell was searched for lower electronic states of that symmetry. A strained one starts from the unstrained structure and magnetic order, so another form may come lower under strain. Dipoles come from the stress less the perfect supercell's, averaged over the defect's own symmetry.", "known_error": "On about 4×4×4 k-points the main method (PBEsol, or RPBE in Fe, Co and Ni) missed 63 measured volumes of solutes and vacancies in elemental metals by just over 25% of their mean size on average, with every clear sign right, which narrowly fails a mark that was set beforehand. It was worst in iron and for both vacancies that were checked, whose contractions came out about twice the measured ones. No compound was checked. The series' departures from straight lines depend on the k-mesh, and are unsure.", "definitions": "Strain and stress are positive in tension. The conventional cell's a lies along x and its b in the plane of x and y, and tensors are listed as xx, yy, zz, yz, xz and xy. The elastic dipole is minus the formation energy's slope in the strain, with the atoms' chemical potentials fixed. The relaxation volume is that energy's slope in the pressure, where 1 Å³ is 6.24 meV/GPa. It's the crystal's change of volume at a fixed number of sites. An atom's listed neighbours are only its nearest, and may leave out bonds that are over about a tenth longer. Under biaxial strain the crystal is a film on the named plane with a free face, and under uniaxial stress a bar along the named direction with free sides, both by linear elasticity.", "notes": ["In this host the slopes under biaxial strain or uniaxial stress may depend on the k-mesh. In three of eight repeats on a finer k-mesh in non-cubic metals, a single defect's slope under biaxial strain or uniaxial stress moved by 12 to 17%, while its volume held."], "host_crystal": {"space_group": "I4/mcm", "a_b_c_Å": {"PBEsol": [5.999, 5.999, 4.818], "r²SCAN": [6.001, 6.001, 4.8], "RPBE": [6.107, 6.107, 4.913]}, "volume_per_atom_Å3": {"PBEsol": 14.45, "r²SCAN": 14.4, "RPBE": 15.27}, "bulk_modulus_GPa": {"PBEsol": 109, "r²SCAN": 114, "RPBE": 94}, "elastic_constants_in_PBEsol_GPa": {"C11": 186, "C12": 78, "C13": 65, "C33": 194, "C44": 33, "C66": 54}}, "structure_in_PBEsol": {"point_group_within_0.04_Å": "422", "in_words": "One Sb has 2 Cu at 2.48 Å, and lies on a site of Cu, which in the perfect crystal has 10 neighbours at a mean 2.53 Å.", "nearest_atoms_Å": ["Sb 0.00 0.00 0.00", "Cu 0.00 0.00 2.48", "Cu 0.00 0.00 -2.48"]}, "Bader_charges_and_volumes_in_PBEsol": "Sb -1.48 e and 27.7 Å³; the perfect host's Al +0.90 e and 11.9 Å³; the perfect host's Cu -1.81 e and 19.5 Å³", "elastic_dipole_eV": {"PBEsol": [11.5, 11.5, 19.4, 0.0, 0.0, 0.0], "r²SCAN": [12.5, 12.5, 21.1, 0.0, 0.0, 0.0], "RPBE": [10.5, 10.5, 17.9, 0.0, 0.0, 0.0]}, "relaxation_volume_Å3": {"PBEsol": 20.9, "r²SCAN": 21.7, "RPBE": 22.2}, "slopes_of_the_formation_energy": {"meV_per_%_of_biaxial_strain": {"(0 0 1)": {"PBEsol": -101, "r²SCAN": -105, "RPBE": -96}}, "meV_per_%_of_strain_under_uniaxial_stress": {"[1 0 0]": {"PBEsol": -33, "r²SCAN": -33, "RPBE": -31}}}, "agreement_of_the_methods": "Each of the defect's volumes and slopes has 3 methods. Of the 3 that aren't close to zero, they agree on every sign, and their range is a median 7% of the largest size.", "series_in_PBEsol": {"hydrostatic_pressure": {"volume_change_%": [-1.5, 0.0, 1.5], "pressure_GPa": [1.69, 0.0, -1.58], "defect": {"change_in_formation_energy_meV": [217, 0, -210], "mean_distance_from_Sb_to_its_2_nearest_Cu_Å": [2.468, 2.482, 2.497]}}, "biaxial_strain_on_(0 0 1)": {"strain_%": [-2.0, -1.0, 0.0, 1.0, 2.0], "stress_GPa": [-4.53, -2.26, 0.0, 2.13, 4.16], "volume_change_per_unit_strain": 1.33, "defect": {"change_in_formation_energy_meV": [294, 124, 0, -90, -181], "mean_distance_from_Sb_to_its_2_nearest_Cu_Å": [2.516, 2.499, 2.482, 2.465, 2.448]}}, "uniaxial_stress_along_[1 0 0]": {"strain_%": [-1.0, 0.0, 1.0], "stress_GPa": [-1.43, 0.0, 1.45], "volume_change_per_unit_strain": 0.44, "defect": {"change_in_formation_energy_meV": [42, 0, -26], "mean_distance_from_Sb_to_its_2_nearest_Cu_Å": [2.488, 2.482, 2.477]}}}, "run_times": ["PBEsol relaxation, in the DFT code (96 atoms): 33 s on 32 vCPUs (AMD EPYC 9755).", "PBEsol relaxation and search for lower states of the perfect supercell, in the DFT code (96 atoms): 37 s on 32 vCPUs (AMD EPYC).", "PBEsol relaxation and search for lower states, in the DFT code (96 atoms): 169 s on 32 vCPUs (AMD EPYC 9755).", "PBEsol relaxations and searches for lower states under strain of the perfect supercell, in the DFT code, 3 runs (96 atoms): 70 to 139 s each on 32 vCPUs (AMD EPYC).", "PBEsol relaxations and searches for lower states under strain, in the DFT code, 3 runs (96 atoms): 457 to 675 s each on 32 vCPUs (AMD EPYC 9755, Intel Xeon).", "r²SCAN relaxation and search for lower states of the perfect supercell, in the DFT code (96 atoms): 51 s on 32 vCPUs (AMD EPYC).", "r²SCAN relaxation and search for lower states, in the DFT code (96 atoms): 438 s on 32 vCPUs (Intel Xeon).", "RPBE relaxation and search for lower states of the perfect supercell, in the DFT code (96 atoms): 33 s on 32 vCPUs (AMD EPYC).", "RPBE relaxation and search for lower states, in the DFT code (96 atoms): 103 s on 32 vCPUs (AMD EPYC)."]}